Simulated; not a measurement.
{"formula": "KPb2Cl6", "space_group": "P4_2/mnm", "property": "orbital make-up of the electronic states", "method": {"name": "r²SCAN+rVV10, with Löwdin's projections of the states", "program": "our DFT code", "known_error": "In our tests on 61 crystals, our DFT code and VASP agreed within 0.05 eV on a centre and 1 point on a share nine times in ten, but another choice of orbitals often changes a share by 10 to 60% of itself, and typically moves a centre by 0.1 eV, or by 0.3 for an early metal's d and 0.7 for a metal's p."}, "notes": ["Our DFT code projects the states on free atoms' orbitals, made orthogonal by Löwdin's method, and our own script averages over energy, so counts and shares are approximate.", "A shell's centre is the mean energy of the middle 80% of its filled states, over all its element's atoms, and its marks are the means around their 10% and 90% points. Its count includes its share of the bonds, so a formally empty shell has one too.", "Energies are from the Fermi level, and states are counted down to −17 eV. A shell may have gaps between its marks, so its centre is a mean and needn't be a level. Weight in a distant band can pull a mark far out, and the centre too.", "Densities of states are of both spins, and are converged to about 5%, except beside narrow peaks and in dips. Those at the Fermi level are averaged over about 0.1 eV, so beside a steep edge they take in its tail.", "The empty d shell of K isn't projected on, though those of Ca, Sr and Ba are. So the other atoms' figures take in part of that weight, and can read up to about a fifth higher than they would beside one of those three.", "The rest of the states lies in shells that aren't named, such as most elements' outer s, or in no orbital, as between the atoms. Most metals' empty p shells aren't projected on, so their neighbours' counts and shares take in part of that weight.", "These states are calculated without spin–orbit coupling, which would split Pb 6p."], "caution": "The crystal's structure or ground state is in some doubt; see the notes after the results.", "structure": {"cell": {"a": 6.724, "c": 12.976}, "sites": [["K", "2a", 0, 0, 0], ["Pb", "4e", 0, 0, 0.3317], ["Cl", "4f", 0.3175, 0.3175, 0], ["Cl", "8j", 0.2899, 0.2899, 0.3177]], "relaxed_in": "r²SCAN+rVV10", "starting_structure": "a calculated one from the Alexandria database"}, "values": {"filled_shells": {"K 3p": {"electrons_per_atom": 6.0, "centre_eV": -11.84, "lower_mark_eV": -11.9, "upper_mark_eV": -11.8}, "Pb 6s": {"electrons_per_atom": 1.8, "centre_eV": -6.29, "lower_mark_eV": -9.3, "upper_mark_eV": -0.4}, "Pb 6p": {"electrons_per_atom": 1.3, "centre_eV": null, "lower_mark_eV": null, "upper_mark_eV": -2.3}, "Cl 3p": {"electrons_per_atom": 5.5, "centre_eV": -1.96, "lower_mark_eV": -3.6, "upper_mark_eV": -1.1}}, "states_at_the_fermi_level_per_eV_per_atom": 0.28, "mean_states_per_eV_per_atom_in_ranges_from_the_fermi_level": {"−1.5 to 0 eV": 0.76, "−0.3 to 0 eV": 0.37, "0 to 0.3 eV": 0.25, "0 to 1.5 eV": 0.074}, "shares_at_the_fermi_level_percent": {"Cl 3p": 69, "Pb 6s": 27, "Pb 6p": 2, "the rest": 2}, "states_at_the_fermi_level_per_eV_per_atom_of_its_element": {"Pb 6s": 0.34, "Pb 6p": 0.029, "Cl 3p": 0.29}}, "ground_state": {"method": "r²SCAN+rVV10", "program": "our DFT code", "energy_above_hull_meV_per_atom": 111, "magnetic_order": "none"}, "notes_on_the_results": {"notes": ["Part of Pb 6p lies far down, among the s bands, which pull its lower mark down to −14.4 eV, and can pull its centre too, which comes out at −5.25 eV, so neither is given as a value.", "Within 1.5 eV of the Fermi level the density of states, per eV and atom and averaged over about 0.1 eV, is highest (2.87) at the lower end of that range. Within 1.5 eV of the Fermi level it is lowest (0.000) at the upper end of that range.", "The remaining notes are on the crystal's structure and ground state.", "In our runs, under 1% of the halogen-rich crystals that began from a measured structure were metals without moments. So the real crystal may distort, split its valences or take moments, and have a gap, though HSE06 seldom opened one in such a metal's own structure."]}, "run_times": {"this_property": ["Our DFT code, r²SCAN+rVV10 single point with density of states (18 atoms, 108 k-points, 500-point k-mesh for the density of states): 57 s on 16 vCPUs (Intel Xeon)."]}}